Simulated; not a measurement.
{"formula": "ZnSc2(SeO3)4", "space_group": "Pc", "property": "spin–orbit splittings at the band edges", "method": {"name": "r²SCAN with spin–orbit coupling", "program": "dft", "known_error": "In our tests on 11 semiconductors with no atom heavier than tellurium, r²SCAN's split-off energies were typically 5% under the measured ones (in Carrier and Wei, arXiv:cond-mat/0403409), while its gaps are usually too narrow, and its spin splittings have had only one test against measurement (Sakano et al., arXiv:1205.3005)."}, "notes": ["The bands, and so the gap, were made self-consistent with spin–orbit coupling, with no atom moved.", "Coordinates of k are in the reciprocal axes of the conventional cell.", "The remaining notes are on the crystal's structure and ground state.", "The gap in r²SCAN is typically 20 to 30% too narrow, by our tests."], "structure": {"cell": {"a": 8.426, "b": 8.253, "c": 8.334, "beta": 93.22}, "sites": [["Zn", "2a", 0.0007, 0.1003, 0.002], ["Sc", "2a", 0.1553, 0.2647, 0.4084], ["Sc", "2a", 0.6503, 0.2318, 0.9068], ["Se", "2a", 0.333, 0.0628, 0.1166], ["Se", "2a", 0.4802, 0.4457, 0.5841], ["Se", "2a", 0.7532, 0.177, 0.3171], ["Se", "2a", 0.9581, 0.3957, 0.7093], ["O", "2a", 0.0243, 0.4612, 0.3414], ["O", "2a", 0.128, 0.3111, 0.6525], ["O", "2a", 0.1736, 0.1847, 0.166], ["O", "2a", 0.2198, 0.0187, 0.4589], ["O", "2a", 0.3821, 0.3435, 0.4299], ["O", "2a", 0.444, 0.1978, 0.0252], ["O", "2a", 0.5802, 0.289, 0.6758], ["O", "2a", 0.629, 0.4671, 0.9847], ["O", "2a", 0.6419, 0.0136, 0.3429], ["O", "2a", 0.8028, 0.1578, 0.1191], ["O", "2a", 0.8955, 0.2502, 0.842], ["O", "2a", 0.9319, 0.1222, 0.4137]], "relaxed_in": "r²SCAN", "starting_structure": "a guess, made by putting other elements into another crystal's structure, and relaxing or resizing it with learned potentials"}, "values": {"r²SCAN_gap_without_the_coupling_eV": 4.56, "r²SCAN_gap_with_the_coupling_eV": 4.54, "valence_top_at": "near k = (0, 0, 0.33)", "conduction_bottom_at": "near k = (0.08, 0.5, 0.33)", "valence_spin_splitting_meV": 0, "conduction_spin_splitting_meV": 20}, "ground_state": {"method": "r²SCAN", "program": "dft", "energy_above_hull_meV_per_atom": 0, "magnetic_order": "none"}, "notes_on_the_results": {"notes": ["Without the coupling, neither edge is a threefold level that lies clear of the other bands, so no split-off energy is given.", "Spins at the valence edge: the band's two branches lie within 1 meV of each other. The edge lies 0.126 Å⁻¹ from the zone-boundary point k = (0, 0, 0.5), where time reversal makes them meet, and 17 meV higher than the band there. That is more than the splitting, so the edge has been moved by something else, and no linear coefficient describes it.", "Spins at the conduction edge: the band's two branches lie 20 meV apart. The edge lies 0.137 Å⁻¹ from the zone-boundary point k = (0, 0.5, 0.5), where time reversal makes them meet, and 34 meV lower than the band there. That is more than the splitting, so the edge has been moved by something else, and no linear coefficient describes it. Close to that point the band's branches part by 2αk, with α of 0.54 eV Å roughly along [0 0 1] and next to nothing across it, which doesn't count as the edge's."]}, "run_times": {"this_property": ["r²SCAN+SOC single point with band energies (38 atoms, 3×3×3 k-mesh, with a search for the band edges over many further k-points): 3.6 min on 16 vCPUs (AMD EPYC)."]}}